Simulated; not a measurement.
{"formula": "CdAl4O7", "space_group": "C2/c", "property": "refractive index and optical absorption", "method": {"name": "r²SCAN by independent particles, moved to HSE06's gap, without excitons, local fields, phonons or spin–orbit coupling", "program": "dft", "known_error": "In our tests on 54 crystals with direct gaps over 1.2 eV, it missed the refractive index measured below the gap by 3% on average, while Abbe numbers were about a quarter too high, and absorption near the edge was often only half the measured."}, "notes": ["The remaining notes are on the crystal's structure and ground state.", "The gap in r²SCAN is typically 20 to 30% too narrow, by our tests."], "values": {"refractive_index_at_long_wavelengths": 1.65, "electronic_permittivity": 2.72, "refractive_index_at_589_nm": 1.67, "refractive_index_at_589_nm_by_polarisation": {"at 17° from a": 1.65, "along b": 1.66, "at 32° from c": 1.68}, "birefringence_at_long_wavelengths": 0.025, "birefringence_at_589_nm": 0.027, "abbe_number": 56, "onset_of_direct_absorption_at_1_per_μm_eV": 5.35, "onset_above_band_gap_eV": 0.44, "onset_of_direct_absorption_at_10_per_μm_eV": 6.57, "direct_absorption_at_589_nm_per_μm": 0, "efficiency_of_an_ideal_solar_cell_0.5_μm_thick_by_direct_absorption_percent": 0.0}, "structure": {"cell": {"a": 12.629, "b": 8.854, "c": 5.417, "beta": 105.39}, "sites": [["Cd", "4e", 0, 0.2101, 0.25], ["Al", "8f", 0.1226, 0.4383, 0.7388], ["Al", "8f", 0.1578, 0.0835, 0.8159], ["O", "4e", 0, 0.4712, 0.25], ["O", "8f", 0.1144, 0.0652, 0.0963], ["O", "8f", 0.1162, 0.2504, 0.648], ["O", "8f", 0.1962, 0.4461, 0.0715]], "relaxed_in": "r²SCAN", "starting_structure": "a calculated one from the Materials Project"}, "ground_state": {"method": "r²SCAN", "program": "dft", "energy_above_hull_meV_per_atom": 20, "magnetic_order": "none"}, "notes_on_the_results": {"notes": ["Every transition is moved up by 1.11 eV, which makes the least direct gap 4.92 eV, as in HSE06. That is also its band gap.", "The transition across r²SCAN's least direct gap, at Γ, is weak: its Kane energy 2|p|²/m is 0.59 eV, as a mean over polarisations. The first transition at that point whose mean Kane energy is 1 eV or more lies 0.86 eV higher.", "Direct absorption that is under 1 per μm, but can still matter in a thick piece, begins at the least direct gap of 4.92 eV.", "Some polarisation reaches 1 per μm at 4.96 eV, and at 5.71 eV all of them do, a spread of 0.74 eV. The first polarisation lies nearly perpendicular to the ab plane and the last along b, 90° apart.", "Up to 12 eV, the mean ε₂, smoothed, has a peak of 2.7 at 11.0 eV.", "The onsets share the error of HSE06's gap. In our tests on crystals other than halides to which it gave 4 to 6 eV, HSE06 missed 14 measured band gaps by 0.4 eV on average, nearly always too narrow, and 28 edges of absorption by as much, either way."]}, "run_times": {"this_property": ["HSE06 single point with band energies (24 atoms, 30 k-points, bands at 5 k-points): 34 s on 16 vCPUs (AMD EPYC).", "r²SCAN single point with independent-particle optics, 2 runs (24 atoms, 60 k-points): 22 s (1 k-point for the optics, 40 empty bands) and 8.0 min (66 empty bands) on 4 vCPUs (AMD EPYC).", "Together these used 42 vCPU-minutes."]}}